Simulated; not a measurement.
{"formula": "CrI2Br", "space_group": "C2/m", "property": "band gap", "method": {"name": "HSE06, without phonons or spin–orbit coupling, but for the values that name the coupling", "program": "dft", "known_error": "In our tests on 44 magnetic insulators of 3d metals, HSE06 missed the measured gap, mostly an edge of absorption, by 0.7 eV on average, and was usually too wide."}, "notes": ["The least direct gap is taken within one spin.", "HSE06's band edges were sought on its k-mesh, at points where the ground state's bands lie at or near their edges, and where its own levels pointed to a narrower gap. So a place that symmetry doesn't fix is usually taken from those bands, and is only rough.", "That is with the moments along c, and is only an estimate, since a magnet's band edges may be other states in the two methods.", "Coordinates of k are in the reciprocal axes of the conventional cell.", "The remaining notes are on the crystal's structure and ground state.", "r²SCAN+U+rVV10 can choose the wrong magnetic order, or give one to a crystal that really has none."], "values": {"band_gap_eV": 1.79, "gap_type": "indirect", "valence_top_at": "zone-boundary point k = (0, 1, 0)", "conduction_bottom_at": "near k = (0.1, 0.98, 0.39)", "least_direct_gap_eV": 1.96, "least_direct_gap_at": "near k = (0.25, 1, −0.28)", "band_gap_with_spin_orbit_eV": 1.72, "sizes_of_the_largest_moments_within_atomic_spheres_μB": {"Cr": 3.04}}, "structure": {"cell": {"a": 6.848, "b": 11.48, "c": 6.944, "beta": 108.26}, "sites": [["Cr", "4g", 0, 0.1612, 0], ["I", "8j", 0.2516, 0.1741, 0.7632], ["Br", "4i", 0.2078, 0, 0.2202]], "relaxed_in": "r²SCAN+U+rVV10 (U = 1 eV on Cr)", "starting_structure": "a calculated one from the Open Quantum Materials Database"}, "ground_state": {"method": "r²SCAN+U+rVV10", "program": "dft", "energy_above_hull_meV_per_atom": 9, "band_gap_eV": 1.05, "band_gap_with_spin_orbit_eV": 0.98, "magnetic_order": "ferromagnetic"}, "notes_on_the_results": {"notes": ["Both edges belong to the majority spin.", "The gap with spin–orbit coupling is HSE06's, less the 0.07 eV that the coupling takes from the gap in r²SCAN+U+rVV10 on this structure."]}, "run_times": {"this_property": ["HSE06 single point with band energies (8 atoms, 3×3×3 k-mesh, bands at 10 k-points, spin-polarised): 53 s on 16 vCPUs (Intel Xeon)."]}}